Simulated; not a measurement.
{"formula": "CaPbF6", "space_group": "Fm-3m", "property": "point defect", "of": {"defect": "Li on Ca's site"}, "method": {"name": "HSE06 supercell at one k-point, with the atoms held where r²SCAN left them after a search in PBEsol, and corrected for its size", "program": "VASP 6.6.1, with our DFT code for the band gap and the permittivities, and pydefect 0.10.1 for the correction", "known_error": "Only two deep acceptors' levels were checked, which were 0.06 and 0.13 eV deeper than measured; it binds localised holes less deeply than our study in r²SCAN, by up to 2 eV in the widest gaps."}, "notes": ["This Li has no valence electron left to give once the defect's charge is −1, so at +1 the further holes are on the host's atoms. Only the nearest neighbours are listed, so longer bonds may be left out.", "In such a compound of Pb, HSE06's gap may be too wide as well as too narrow, and the levels' depths err with it.", "The remaining notes are on the crystal's structure and ground state.", "The gap of a halide in r²SCAN is typically 25 to 35% too narrow, by our tests."], "caution": "Some of these results are doubtful; see the notes after them.", "values": {"host_band_gap_eV": 5.99, "stable_charges": [1, -1], "transition_levels": [{"charges": "+1/-1", "above_valence_band_eV": 1.74, "below_conduction_band_eV": 4.25}]}, "structure": {"cell": {"a": 8.622}, "sites": [["Ca", "4a", 0, 0, 0], ["Pb", "4b", 0.5, 0.5, 0.5], ["F", "24e", 0.2603, 0, 0]], "relaxed_in": "r²SCAN", "starting_structure": "a calculated one from the Materials Project"}, "ground_state": {"method": "r²SCAN", "program": "our DFT code", "energy_above_hull_meV_per_atom": 8, "magnetic_order": "none"}, "notes_on_the_results": {"notes": ["Charges from +3 to −1 were calculated, in a supercell of 48 atoms whose images lie 10.6 Å apart. There, at one mean-value k-point, away from Γ, VASP relaxed 17 defect structures with PBEsol, and then, with r²SCAN, the best at each charge that the defect held. A relaxation stops, often at its first step in the second functional, once it is predicted to gain under 4 meV more in the first or 8 meV in the second, and that gain is counted. One that runs out of steps may have up to 50 meV left. The size correction (after Kumagai and Oba) uses a static permittivity of 5.1.", "VASP then ran HSE06 on three of the defect's structures and on the perfect cell, with the atoms held. Those are the states that were stable in r²SCAN or might become so, and the hybrid hasn't tested any other charge. The valence-band top is the perfect cell's highest level, moved by r²SCAN's step from its k-point to the true top, and the gap of 6.0 eV is HSE06's by our DFT code. These values leave out spin–orbit coupling, which widens the ground state's gap by 0.02 eV.", "As the Fermi level rises through the gap, the defect's charge goes from +1 to −1. (+1/−1) lies 1.74 eV above the valence-band top and 4.25 eV below the conduction-band bottom. It takes more than one electron at once (negative U), and there the charge 0 lies 0.46 eV higher.", "Counting from the valence-band top, the study from r²SCAN's energies, in the same gap, has (+1/0) unsettled at 0.43 eV; (0/−1) at 2.74 eV. That study's energy at a charge of 0 isn't plain r²SCAN's, whose self-interaction tends to spread a carrier. The trapped hole's energy is taken from its orbital, as calculated in the same structure without that carrier.", "At a charge of −1, it has 6 F at 2.15 to 2.22 Å, where Ca had 6 F at 2.24 Å. At a charge of +1, it has 3 F at 1.82 to 1.91 Å, where Ca had 6 F at 2.24 Å (of which 3 F are now 2.63 to 2.73 Å away), and lies 0.9 Å off the site, and one F atom has moved 1.9 Å off its site, and two F have formed a bond of 1.41 Å.", "At a charge of +1, HSE06 leaves a force of 1.1 eV/Å, net of any in the perfect cell, on an atom, so that state might gain up to some tenths of an eV by relaxing. With self-interaction taken out, the study in r²SCAN traps a hole 2.74 eV from the valence-band top, at a charge of 0. Methods can differ by half an eV or more on such a carrier, even on one structure.", "In r²SCAN another spin lay about as low at a charge of +1. The hybrid wasn't run with that spin, so such a charge may be more stable than it seems here.", "Another form of this crystal is 4 meV per atom lower, so this one may be unstable to a distortion that this supercell can't hold."]}, "run_times": {"this_property": ["Our DFT code, HSE06 single point with band energies (8 atoms, 3×3×3 k-mesh, bands at 2 k-points): 14 s on 16 vCPUs (AMD EPYC).", "Our DFT code, r²SCAN single point with band energies (8 atoms, 5×5×5 k-mesh, bands at 4 k-points): 5 s on 4 vCPUs (AMD EPYC).", "Our DFT code, r²SCAN DFPT Γ-point phonons, permittivity and Born charges with their ground state (8 atoms, 4×4×4 k-mesh, further k-points of its own for the field's response): 27 s on 4 vCPUs (AMD EPYC).", "pydefect, finite-size charge corrections, 28 runs: 2 to 3 s each on 4 vCPUs, summing to 65 s.", "Its runs, timed or not, include those on the perfect crystal, and the semilocal search for the defect's structures."]}}